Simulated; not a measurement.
{"material": "amorphous BaTiO₃ on GaN", "family": "amorphous insulators on GaN and silicon carbide", "design": {"channel": "GaN", "host": "Ti", "guest": "Ba", "share": 0.5, "nitrogen": 0}, "what": "one periodic stack of amorphous BaTiO₃ and GaN(0001), with two interfaces", "formula": "Ba20Ga120Ti20H18N120O69", "method": "Quenched from the melt with the learned potential PET-MAD, and partly relaxed in r²SCAN with the channel's inner planes held. The barriers use this stack's line-up, HSE06 edges for the channel, and dielectric-dependent PBE0 edges for the vibrating glass. The channel is two mirrored halves, whose backs are capped with hydrogen and face each other across a gap.", "check_against_measurements": {"summary": "Barriers for holes were compared with 18 photoemission values from three groups, mostly of simple oxides on GaN. A change of insulator within one group's values was 0.63 eV off, against 1.03 eV for predicting no change, but among the metal oxides alone it was hardly better than predicting no change. Barriers for electrons failed the same check (1.6 eV off, no better than no change), and oxynitrides, the interface's own dipole and the other properties are unchecked.", "properties": {"barrier for holes": {"bar": "missed, with an error in a change of 0.63 eV, where 0.5 was allowed and predicting no change gives 1.03", "least_change_taken_as_resolved": "0.65 eV"}}, "failed": {"barrier for electrons": "an error in a change of 1.63 eV, against a bar of 0.50 and 1.60 for predicting no change"}}, "known_limit": "Against 12 measured cases on GaN and SiC, ten of this method's conduction edges were within about 0.8 eV, as often high as low. MgO's was about 3 eV too low, and that of an oxide of Al and Ti 1.5 eV too high. So a change in the barrier for electrons between insulators was no better than predicting none.", "caveats": ["By our own rule, a cell is partly crystallised if its cations' strongest Bragg peak is over half a perfect crystal's. Glassy ones have 0.15 to 0.4 of it, and some lie between.", "The hybrid's gaps of these glasses can miss those of real films by about 2 eV either way. Silica's is 9.9 eV against a measured 8.9 (Afanas'ev and Stesmans, 2000), and MgO's barriers on GaN are 2.3 eV for holes and 0.1 for electrons, against a measured 1.2 and 2.8 (Supardan and colleagues, 2019)."], "against_photoemission": "This very pair wasn't compared. In the check's TiO₂ on GaN, the insulator's conduction edge over the channel's valence edge is 0.53 eV above one group's measured value, and the barrier for holes is 0.34 eV above one group's measured value. This design may miss by another amount.", "quench_ps": 13.8, "partly_crystallised": false, "strongest_bragg_peak_of_the_cations": 0.21, "barriers_ev": {"electrons": 2.255, "holes": 0.48}, "r2scan_gap_at_one_k_point_ev": 1.837, "largest_force_left_ev_angstrom": 0.08, "structure_from_learned_potential": {"lattice_angstrom": [[9.567, 5.524, 0.0], [-9.567, 5.524, 0.0], [0.0, 0.0, 48.604]], "sites_fractional": [["Ga", 0.0037, 0.4981, 0.5779], ["Ga", 0.1634, 0.8276, 0.5799], ["Ga", 0.9992, 0.9981, 0.5811], ["Ga", 0.166, 0.3293, 0.5774], ["Ga", 0.3398, 0.6623, 0.5775], ["Ga", 0.3344, 0.1678, 0.5773], ["Ga", 0.4935, 0.4926, 0.5727], ["Ga", 0.668, 0.8303, 0.5774], ["Ga", 0.4922, 0.9934, 0.5818], ["Ga", 0.6631, 0.3316, 0.5788], ["Ga", 0.8317, 0.667, 0.5673], ["Ga", 0.8271, 0.1601, 0.5767], ["N", 0.1703, 0.664, 0.5653], ["N", 0.3282, 0.9959, 0.5656], ["N", 0.1641, 0.1618, 0.5648], ["N", 0.3275, 0.494, 0.5623], ["N", 0.5027, 0.8339, 0.5648], ["N", 0.5018, 0.3296, 0.5626], ["N", 0.6626, 0.6629, 0.5621], ["N", 0.8336, 0.9964, 0.5647], ["N", 0.6603, 0.1637, 0.5659], ["N", 0.8335, 0.4979, 0.5651], ["N", 0.0003, 0.8337, 0.564], ["N", 0.9962, 0.329, 0.5641], ["Ga", 0.1676, 0.6669, 0.5247], ["Ga", 0.3334, 0.9994, 0.5251], ["Ga", 0.1664, 0.166, 0.5246], ["Ga", 0.3311, 0.4993, 0.5229], ["Ga", 0.5003, 0.8344, 0.5246], ["Ga", 0.5001, 0.3316, 0.5231], ["Ga", 0.6642, 0.6671, 0.5219], ["Ga", 0.8342, 0.9996, 0.5244], ["Ga", 0.6647, 0.1652, 0.5249], ["Ga", 0.8332, 0.4965, 0.5232], ["Ga", 0.0041, 0.8375, 0.5234], ["Ga", 0.9998, 0.3325, 0.5241], ["N", 0.0, 0.5, 0.5107], ["N", 0.1667, 0.8333, 0.5107], ["N", 0.0, 0.0, 0.5107], ["N", 0.1667, 0.3333, 0.5107], ["N", 0.3333, 0.6667, 0.5107], ["N", 0.3333, 0.1667, 0.5107], ["N", 0.5, 0.5, 0.5107], ["N", 0.6667, 0.8333, 0.5107], ["N", 0.5, 0.0, 0.5107], ["N", 0.6667, 0.3333, 0.5107], ["N", 0.8333, 0.6667, 0.5107], ["N", 0.8333, 0.1667, 0.5107], ["Ga", 0.0, 0.5, 0.4704], ["Ga", 0.1667, 0.8333, 0.4704], ["Ga", 0.0, 0.0, 0.4704], ["Ga", 0.1667, 0.3333, 0.4704], ["Ga", 0.3333, 0.6667, 0.4704], ["Ga", 0.3333, 0.1667, 0.4704], ["Ga", 0.5, 0.5, 0.4704], ["Ga", 0.6667, 0.8333, 0.4704], ["Ga", 0.5, 0.0, 0.4704], ["Ga", 0.6667, 0.3333, 0.4704], ["Ga", 0.8333, 0.6667, 0.4704], ["Ga", 0.8333, 0.1667, 0.4704], ["N", 0.1667, 0.6667, 0.4572], ["N", 0.3333, 1.0, 0.4572], ["N", 0.1667, 0.1667, 0.4572], ["N", 0.3333, 0.5, 0.4572], ["N", 0.5, 0.8333, 0.4572], ["N", 0.5, 0.3333, 0.4572], ["N", 0.6667, 0.6667, 0.4572], ["N", 0.8333, 1.0, 0.4572], ["N", 0.6667, 0.1667, 0.4572], ["N", 0.8333, 0.5, 0.4572], ["N", 0.0, 0.8333, 0.4572], ["N", 1.0, 0.3333, 0.4572], ["Ga", 0.1667, 0.6667, 0.417], ["Ga", 0.3333, 1.0, 0.417], ["Ga", 0.1667, 0.1667, 0.417], ["Ga", 0.3333, 0.5, 0.417], ["Ga", 0.5, 0.8333, 0.417], ["Ga", 0.5, 0.3333, 0.417], ["Ga", 0.6667, 0.6667, 0.417], ["Ga", 0.8333, 1.0, 0.417], ["Ga", 0.6667, 0.1667, 0.417], ["Ga", 0.8333, 0.5, 0.417], ["Ga", 0.0, 0.8333, 0.417], ["Ga", 1.0, 0.3333, 0.417], ["N", 0.0, 0.5, 0.4038], ["N", 0.1667, 0.8333, 0.4038], ["N", 0.0, 0.0, 0.4038], ["N", 0.1667, 0.3333, 0.4038], ["N", 0.3333, 0.6667, 0.4038], ["N", 0.3333, 0.1667, 0.4038], ["N", 0.5, 0.5, 0.4038], ["N", 0.6667, 0.8333, 0.4038], ["N", 0.5, 0.0, 0.4038], ["N", 0.6667, 0.3333, 0.4038], ["N", 0.8333, 0.6667, 0.4038], ["N", 0.8333, 0.1667, 0.4038], ["Ga", 0.0, 0.5, 0.3635], ["Ga", 0.1667, 0.8333, 0.3635], ["Ga", 0.0, 0.0, 0.3635], ["Ga", 0.1667, 0.3333, 0.3635], ["Ga", 0.3333, 0.6667, 0.3635], ["Ga", 0.3333, 0.1667, 0.3635], ["Ga", 0.5, 0.5, 0.3635], ["Ga", 0.6667, 0.8333, 0.3635], ["Ga", 0.5, 0.0, 0.3635], ["Ga", 0.6667, 0.3333, 0.3635], ["Ga", 0.8333, 0.6667, 0.3635], ["Ga", 0.8333, 0.1667, 0.3635], ["N", 0.1667, 0.6667, 0.3504], ["N", 0.3333, 1.0, 0.3504], ["N", 0.1667, 0.1667, 0.3504], ["N", 0.3333, 0.5, 0.3504], ["N", 0.5, 0.8333, 0.3504], ["N", 0.5, 0.3333, 0.3504], ["N", 0.6667, 0.6667, 0.3504], ["N", 0.8333, 1.0, 0.3504], ["N", 0.6667, 0.1667, 0.3504], ["N", 0.8333, 0.5, 0.3504], ["N", 0.0, 0.8333, 0.3504], ["N", 1.0, 0.3333, 0.3504], ["H", 0.3333, 1.0, 0.3294], ["H", 0.1667, 0.1667, 0.3294], ["H", 0.3333, 0.5, 0.3294], ["H", 0.5, 0.8333, 0.3294], ["H", 0.6667, 0.6667, 0.3294], ["H", 0.6667, 0.1667, 0.3294], ["H", 0.8333, 0.5, 0.3294], ["H", 0.0, 0.8333, 0.3294], ["H", 1.0, 0.3333, 0.3294], ["Ga", 0.9989, 0.4971, 0.0017], ["Ga", 0.1695, 0.8306, 0.9983], ["Ga", 0.0029, 0.999, 0.0092], ["Ga", 0.1647, 0.3384, 0.9978], ["Ga", 0.3303, 0.6874, 0.9987], ["Ga", 0.332, 0.1642, 0.998], ["Ga", 0.4983, 0.5067, 0.0012], ["Ga", 0.6699, 0.8371, 0.9996], ["Ga", 0.501, 0.0002, 0.999], ["Ga", 0.6648, 0.3321, 0.0063], ["Ga", 0.8326, 0.6685, 0.999], ["Ga", 0.8401, 0.1711, 0.9978], ["N", 0.1582, 0.6647, 0.0148], ["N", 0.3344, 0.0019, 0.0132], ["N", 0.1701, 0.1709, 0.0128], ["N", 0.3303, 0.51, 0.0113], ["N", 0.5071, 0.8393, 0.0133], ["N", 0.4965, 0.3343, 0.0124], ["N", 0.6687, 0.6705, 0.0137], ["N", 0.8357, 0.0034, 0.0132], ["N", 0.6717, 0.1679, 0.0129], ["N", 0.8307, 0.5016, 0.0132], ["N", 0.9986, 0.8294, 0.0141], ["N", 0.9998, 0.3315, 0.0141], ["Ga", 0.1663, 0.6668, 0.0539], ["Ga", 0.3333, 0.9998, 0.0528], ["Ga", 0.17, 0.1703, 0.0538], ["Ga", 0.3318, 0.502, 0.0523], ["Ga", 0.5004, 0.8336, 0.0532], ["Ga", 0.498, 0.3331, 0.0537], ["Ga", 0.6676, 0.6677, 0.0534], ["Ga", 0.8311, 0.0005, 0.0541], ["Ga", 0.6673, 0.1648, 0.0536], ["Ga", 0.8347, 0.5018, 0.054], ["Ga", 0.0003, 0.8301, 0.0543], ["Ga", 0.0001, 0.3325, 0.0534], ["N", 0.0, 0.5, 0.0666], ["N", 0.1667, 0.8333, 0.0666], ["N", 0.0, 0.0, 0.0666], ["N", 0.1667, 0.3333, 0.0666], ["N", 0.3333, 0.6667, 0.0666], ["N", 0.3333, 0.1667, 0.0666], ["N", 0.5, 0.5, 0.0666], ["N", 0.6667, 0.8333, 0.0666], ["N", 0.5, 0.0, 0.0666], ["N", 0.6667, 0.3333, 0.0666], ["N", 0.8333, 0.6667, 0.0666], ["N", 0.8333, 0.1667, 0.0666], ["Ga", 0.0, 0.5, 0.1069], ["Ga", 0.1667, 0.8333, 0.1069], ["Ga", 0.0, 0.0, 0.1069], ["Ga", 0.1667, 0.3333, 0.1069], ["Ga", 0.3333, 0.6667, 0.1069], ["Ga", 0.3333, 0.1667, 0.1069], ["Ga", 0.5, 0.5, 0.1069], ["Ga", 0.6667, 0.8333, 0.1069], ["Ga", 0.5, 0.0, 0.1069], ["Ga", 0.6667, 0.3333, 0.1069], ["Ga", 0.8333, 0.6667, 0.1069], ["Ga", 0.8333, 0.1667, 0.1069], ["N", 0.1667, 0.6667, 0.12], ["N", 0.3333, 1.0, 0.12], ["N", 0.1667, 0.1667, 0.12], ["N", 0.3333, 0.5, 0.12], ["N", 0.5, 0.8333, 0.12], ["N", 0.5, 0.3333, 0.12], ["N", 0.6667, 0.6667, 0.12], ["N", 0.8333, 1.0, 0.12], ["N", 0.6667, 0.1667, 0.12], ["N", 0.8333, 0.5, 0.12], ["N", 0.0, 0.8333, 0.12], ["N", 1.0, 0.3333, 0.12], ["Ga", 0.1667, 0.6667, 0.1603], ["Ga", 0.3333, 1.0, 0.1603], ["Ga", 0.1667, 0.1667, 0.1603], ["Ga", 0.3333, 0.5, 0.1603], ["Ga", 0.5, 0.8333, 0.1603], ["Ga", 0.5, 0.3333, 0.1603], ["Ga", 0.6667, 0.6667, 0.1603], ["Ga", 0.8333, 1.0, 0.1603], ["Ga", 0.6667, 0.1667, 0.1603], ["Ga", 0.8333, 0.5, 0.1603], ["Ga", 0.0, 0.8333, 0.1603], ["Ga", 1.0, 0.3333, 0.1603], ["N", 0.0, 0.5, 0.1735], ["N", 0.1667, 0.8333, 0.1735], ["N", 0.0, 0.0, 0.1735], ["N", 0.1667, 0.3333, 0.1735], ["N", 0.3333, 0.6667, 0.1735], ["N", 0.3333, 0.1667, 0.1735], ["N", 0.5, 0.5, 0.1735], ["N", 0.6667, 0.8333, 0.1735], ["N", 0.5, 0.0, 0.1735], ["N", 0.6667, 0.3333, 0.1735], ["N", 0.8333, 0.6667, 0.1735], ["N", 0.8333, 0.1667, 0.1735], ["Ga", 0.0, 0.5, 0.2137], ["Ga", 0.1667, 0.8333, 0.2137], ["Ga", 0.0, 0.0, 0.2137], ["Ga", 0.1667, 0.3333, 0.2137], ["Ga", 0.3333, 0.6667, 0.2137], ["Ga", 0.3333, 0.1667, 0.2137], ["Ga", 0.5, 0.5, 0.2137], ["Ga", 0.6667, 0.8333, 0.2137], ["Ga", 0.5, 0.0, 0.2137], ["Ga", 0.6667, 0.3333, 0.2137], ["Ga", 0.8333, 0.6667, 0.2137], ["Ga", 0.8333, 0.1667, 0.2137], ["N", 0.1667, 0.6667, 0.2269], ["N", 0.3333, 1.0, 0.2269], ["N", 0.1667, 0.1667, 0.2269], ["N", 0.3333, 0.5, 0.2269], ["N", 0.5, 0.8333, 0.2269], ["N", 0.5, 0.3333, 0.2269], ["N", 0.6667, 0.6667, 0.2269], ["N", 0.8333, 1.0, 0.2269], ["N", 0.6667, 0.1667, 0.2269], ["N", 0.8333, 0.5, 0.2269], ["N", 0.0, 0.8333, 0.2269], ["N", 1.0, 0.3333, 0.2269], ["H", 0.3333, 1.0, 0.2479], ["H", 0.1667, 0.1667, 0.2479], ["H", 0.3333, 0.5, 0.2479], ["H", 0.5, 0.8333, 0.2479], ["H", 0.6667, 0.6667, 0.2479], ["H", 0.6667, 0.1667, 0.2479], ["H", 0.8333, 0.5, 0.2479], ["H", 0.0, 0.8333, 0.2479], ["H", 1.0, 0.3333, 0.2479], ["O", 0.7711, 0.8039, 0.8095], ["O", 0.0182, 0.25, 0.9069], ["Ba", 0.5035, 0.4185, 0.7697], ["Ba", 0.6228, 0.1399, 0.6547], ["O", 0.1799, 0.7621, 0.7199], ["Ba", 0.4577, 0.765, 0.7838], ["O", 0.6197, 0.6501, 0.9131], ["Ti", 0.6639, 0.2598, 0.8057], ["O", 0.0765, 0.0915, 0.8173], ["O", 0.6578, 0.7403, 0.7545], ["O", 0.4354, 0.165, 0.7923], ["Ti", 0.3679, 0.9091, 0.7164], ["O", 0.954, 0.8069, 0.7431], ["O", 0.4849, 0.487, 0.61], ["O", 0.1273, 0.7953, 0.6164], ["O", 0.2192, 0.9713, 0.8546], ["O", 0.3835, 0.6523, 0.614], ["O", 0.3651, 0.2122, 0.6143], ["O", 0.3289, 0.9464, 0.9153], ["Ba", 0.9099, 0.9303, 0.853], ["O", 0.1971, 0.5658, 0.798], ["O", 0.3248, 0.1437, 0.9603], ["O", 0.0403, 0.8915, 0.9019], ["O", 0.1715, 0.0751, 0.7594], ["O", 0.6861, 0.8425, 0.9615], ["Ba", 0.079, 0.316, 0.7084], ["O", 0.0489, 0.5265, 0.8699], ["Ba", 0.7377, 0.0614, 0.7496], ["Ba", 0.5281, 0.6296, 0.7081], ["Ti", 0.2057, 0.4335, 0.7778], ["O", 0.7643, 0.6428, 0.8536], ["O", 0.2606, 0.866, 0.7828], ["O", 0.8367, 0.3633, 0.8157], ["Ba", 0.2099, 0.0175, 0.6463], ["O", 0.6872, 0.7933, 0.6144], ["O", 0.7097, 0.3063, 0.7647], ["O", 0.0226, 0.6114, 0.6747], ["Ba", 0.3462, 0.3924, 0.9248], ["Ti", 0.0059, 0.6858, 0.705], ["O", 0.8228, 0.6715, 0.9609], ["O", 0.4854, 0.8587, 0.7301], ["Ti", 0.3837, 0.2387, 0.7017], ["Ti", 0.8166, 0.7934, 0.7716], ["O", 0.6507, 0.0668, 0.8029], ["Ba", 0.8801, 0.6264, 0.6361], ["Ba", 0.0258, 0.663, 0.9272], ["O", 0.4699, 0.9786, 0.6187], ["O", 0.2833, 0.4588, 0.876], ["Ba", 0.0411, 0.0606, 0.939], ["Ti", 0.116, 0.4273, 0.8878], ["Ba", 0.3402, 0.2431, 0.8378], ["Ti", 0.3312, 0.9748, 0.9517], ["Ti", 0.3134, 0.0339, 0.7697], ["Ti", 0.0294, 0.9593, 0.7188], ["Ti", 0.6922, 0.6071, 0.8193], ["Ti", 0.5355, 0.6581, 0.6327], ["Ba", 0.9709, 0.5537, 0.7747], ["O", 0.3317, 0.5246, 0.7517], ["Ti", 0.076, 0.1343, 0.7826], ["O", 0.1453, 0.3251, 0.6151], ["Ba", 0.7837, 0.418, 0.8657], ["O", 0.7006, 0.9863, 0.8655], ["O", 0.6592, 0.3616, 0.618], ["O", 0.1453, 0.3157, 0.961], ["O", 0.204, 0.0791, 0.7016], ["O", 0.789, 0.6166, 0.7849], ["O", 0.2655, 0.17, 0.8965], ["O", 0.5896, 0.1721, 0.8458], ["O", 0.4511, 0.2494, 0.6665], ["O", 0.7382, 0.2223, 0.7094], ["O", 0.2602, 0.3204, 0.7932], ["Ba", 0.282, 0.7406, 0.6481], ["O", 0.8285, 0.1598, 0.6151], ["O", 0.15, 0.5088, 0.9213], ["O", 0.9913, 0.4795, 0.965], ["O", 0.5159, 0.5758, 0.8185], ["O", 0.5919, 0.5398, 0.6546], ["O", 0.8592, 0.1715, 0.9603], ["O", 0.9037, 0.9935, 0.7713], ["O", 0.3154, 0.801, 0.9714], ["O", 0.5196, 0.0567, 0.9626], ["O", 0.9869, 0.4757, 0.6162], ["Ti", 0.5087, 0.3668, 0.6333], ["O", 0.1374, 0.8781, 0.9632], ["Ba", 0.6743, 0.0706, 0.9203], ["Ti", 0.717, 0.3466, 0.7277], ["O", 0.5297, 0.7484, 0.6631], ["O", 0.5166, 0.5288, 0.964], ["O", 0.0387, 0.2833, 0.765], ["O", 0.399, 0.9556, 0.6813], ["Ti", 0.9823, 0.3458, 0.9398], ["Ba", 0.517, 0.6821, 0.8656], ["Ba", 0.8385, 0.9754, 0.6535], ["O", 0.9961, 0.9808, 0.6182], ["O", 0.4026, 0.0723, 0.7351], ["O", 0.4436, 0.842, 0.8383], ["O", 0.5598, 0.358, 0.7201], ["O", 0.9735, 0.8251, 0.6887], ["Ba", 0.1874, 0.7424, 0.8341], ["O", 0.845, 0.3448, 0.9191], ["Ti", 0.5989, 0.0144, 0.8392], ["O", 0.9289, 0.0383, 0.7115], ["Ti", 0.9894, 0.316, 0.6279], ["Ti", 0.6666, 0.6776, 0.9475], ["Ti", 0.2196, 0.9945, 0.8905], ["O", 0.3315, 0.3628, 0.7033], ["O", 0.8778, 0.5211, 0.7244], ["O", 0.62, 0.3995, 0.8179], ["O", 0.9623, 0.2654, 0.6628]]}, "structure_after_r2scan": {"lattice_angstrom": [[9.567, 5.524, 0.0], [-9.567, 5.524, 0.0], [0.0, 0.0, 48.604]], "sites_fractional": [["Ga", 0.005, 0.4992, 0.5777], ["Ga", 0.1665, 0.8299, 0.5798], ["Ga", 0.0007, 0.9986, 0.5811], ["Ga", 0.1664, 0.3299, 0.5775], ["Ga", 0.3421, 0.664, 0.5778], ["Ga", 0.3363, 0.1689, 0.5774], ["Ga", 0.4935, 0.4934, 0.5728], ["Ga", 0.6694, 0.8316, 0.5771], ["Ga", 0.4942, 0.9953, 0.5817], ["Ga", 0.6651, 0.333, 0.5782], ["Ga", 0.8319, 0.6677, 0.5674], ["Ga", 0.8286, 0.1615, 0.5768], ["N", 0.1723, 0.6653, 0.5652], ["N", 0.3306, 0.9977, 0.5652], ["N", 0.1658, 0.1632, 0.5648], ["N", 0.3278, 0.495, 0.5624], ["N", 0.5045, 0.8354, 0.5647], ["N", 0.5033, 0.3316, 0.5623], ["N", 0.6626, 0.6632, 0.5619], ["N", 0.8354, 0.9979, 0.5646], ["N", 0.6622, 0.165, 0.5656], ["N", 0.8355, 0.4993, 0.5645], ["N", 0.0014, 0.8339, 0.564], ["N", 0.9973, 0.3299, 0.5639], ["Ga", 0.1681, 0.6671, 0.5249], ["Ga", 0.3337, 0.9998, 0.5252], ["Ga", 0.1666, 0.1663, 0.5248], ["Ga", 0.3309, 0.4994, 0.5232], ["Ga", 0.5004, 0.8346, 0.5247], ["Ga", 0.5001, 0.3319, 0.5232], ["Ga", 0.6641, 0.6669, 0.5221], ["Ga", 0.8345, 0.0, 0.5245], ["Ga", 0.6649, 0.1652, 0.525], ["Ga", 0.8335, 0.4968, 0.5233], ["Ga", 0.0042, 0.8376, 0.5236], ["Ga", 0.9999, 0.3326, 0.5242], ["N", 0.0, 0.5, 0.5107], ["N", 0.1667, 0.8333, 0.5107], ["N", 0.0, 0.0, 0.5107], ["N", 0.1667, 0.3333, 0.5107], ["N", 0.3333, 0.6667, 0.5107], ["N", 0.3333, 0.1667, 0.5107], ["N", 0.5, 0.5, 0.5107], ["N", 0.6667, 0.8333, 0.5107], ["N", 0.5, 0.0, 0.5107], ["N", 0.6667, 0.3333, 0.5107], ["N", 0.8333, 0.6667, 0.5107], ["N", 0.8333, 0.1667, 0.5107], ["Ga", 0.0, 0.5, 0.4704], ["Ga", 0.1667, 0.8333, 0.4704], ["Ga", 0.0, 0.0, 0.4704], ["Ga", 0.1667, 0.3333, 0.4704], ["Ga", 0.3333, 0.6667, 0.4704], ["Ga", 0.3333, 0.1667, 0.4704], ["Ga", 0.5, 0.5, 0.4704], ["Ga", 0.6667, 0.8333, 0.4704], ["Ga", 0.5, 0.0, 0.4704], ["Ga", 0.6667, 0.3333, 0.4704], ["Ga", 0.8333, 0.6667, 0.4704], ["Ga", 0.8333, 0.1667, 0.4704], ["N", 0.1667, 0.6667, 0.4572], ["N", 0.3333, 1.0, 0.4572], ["N", 0.1667, 0.1667, 0.4572], ["N", 0.3333, 0.5, 0.4572], ["N", 0.5, 0.8333, 0.4572], ["N", 0.5, 0.3333, 0.4572], ["N", 0.6667, 0.6667, 0.4572], ["N", 0.8333, 1.0, 0.4572], ["N", 0.6667, 0.1667, 0.4572], ["N", 0.8333, 0.5, 0.4572], ["N", 0.0, 0.8333, 0.4572], ["N", 1.0, 0.3333, 0.4572], ["Ga", 0.1667, 0.6667, 0.417], ["Ga", 0.3333, 1.0, 0.417], ["Ga", 0.1667, 0.1667, 0.417], ["Ga", 0.3333, 0.5, 0.417], ["Ga", 0.5, 0.8333, 0.417], ["Ga", 0.5, 0.3333, 0.417], ["Ga", 0.6667, 0.6667, 0.417], ["Ga", 0.8333, 1.0, 0.417], ["Ga", 0.6667, 0.1667, 0.417], ["Ga", 0.8333, 0.5, 0.417], ["Ga", 0.0, 0.8333, 0.417], ["Ga", 1.0, 0.3333, 0.417], ["N", 0.0, 0.5, 0.4038], ["N", 0.1667, 0.8333, 0.4038], ["N", 0.0, 0.0, 0.4038], ["N", 0.1667, 0.3333, 0.4038], ["N", 0.3333, 0.6667, 0.4038], ["N", 0.3333, 0.1667, 0.4038], ["N", 0.5, 0.5, 0.4038], ["N", 0.6667, 0.8333, 0.4038], ["N", 0.5, 0.0, 0.4038], ["N", 0.6667, 0.3333, 0.4038], ["N", 0.8333, 0.6667, 0.4038], ["N", 0.8333, 0.1667, 0.4038], ["Ga", 0.0, 0.5, 0.3635], ["Ga", 0.1667, 0.8333, 0.3635], ["Ga", 0.0, 0.0, 0.3635], ["Ga", 0.1667, 0.3333, 0.3635], ["Ga", 0.3333, 0.6667, 0.3635], ["Ga", 0.3333, 0.1667, 0.3635], ["Ga", 0.5, 0.5, 0.3635], ["Ga", 0.6667, 0.8333, 0.3635], ["Ga", 0.5, 0.0, 0.3635], ["Ga", 0.6667, 0.3333, 0.3635], ["Ga", 0.8333, 0.6667, 0.3635], ["Ga", 0.8333, 0.1667, 0.3635], ["N", 0.1667, 0.6667, 0.3504], ["N", 0.3333, 1.0, 0.3504], ["N", 0.1667, 0.1667, 0.3504], ["N", 0.3333, 0.5, 0.3504], ["N", 0.5, 0.8333, 0.3504], ["N", 0.5, 0.3333, 0.3504], ["N", 0.6667, 0.6667, 0.3504], ["N", 0.8333, 1.0, 0.3504], ["N", 0.6667, 0.1667, 0.3504], ["N", 0.8333, 0.5, 0.3504], ["N", 0.0, 0.8333, 0.3504], ["N", 1.0, 0.3333, 0.3504], ["H", 0.3333, 1.0, 0.3294], ["H", 0.1667, 0.1667, 0.3294], ["H", 0.3333, 0.5, 0.3294], ["H", 0.5, 0.8333, 0.3294], ["H", 0.6667, 0.6667, 0.3294], ["H", 0.6667, 0.1667, 0.3294], ["H", 0.8333, 0.5, 0.3294], ["H", 0.0, 0.8333, 0.3294], ["H", 1.0, 0.3333, 0.3294], ["Ga", 0.0002, 0.4979, 0.0012], ["Ga", 0.1645, 0.8311, 0.9993], ["Ga", 0.002, 0.0005, 0.0092], ["Ga", 0.1657, 0.3384, 0.9977], ["Ga", 0.3317, 0.6878, 0.9977], ["Ga", 0.3322, 0.1619, 0.9973], ["Ga", 0.4982, 0.506, 0.0008], ["Ga", 0.6692, 0.8369, 0.9992], ["Ga", 0.5049, 0.0029, 0.9991], ["Ga", 0.666, 0.3334, 0.0056], ["Ga", 0.8318, 0.6675, 0.9988], ["Ga", 0.8409, 0.1722, 0.9976], ["N", 0.1607, 0.6667, 0.0142], ["N", 0.3346, 0.9995, 0.0131], ["N", 0.171, 0.1707, 0.0128], ["N", 0.3311, 0.5105, 0.0112], ["N", 0.5069, 0.8396, 0.0131], ["N", 0.4966, 0.3334, 0.0121], ["N", 0.6684, 0.6702, 0.0135], ["N", 0.8347, 0.0036, 0.0132], ["N", 0.6735, 0.1701, 0.0131], ["N", 0.8319, 0.5023, 0.0132], ["N", 0.9964, 0.8301, 0.0142], ["N", 0.001, 0.3324, 0.014], ["Ga", 0.1666, 0.6669, 0.0535], ["Ga", 0.3335, 0.9997, 0.0527], ["Ga", 0.1703, 0.1705, 0.0536], ["Ga", 0.3319, 0.5023, 0.0521], ["Ga", 0.5003, 0.8336, 0.053], ["Ga", 0.498, 0.333, 0.0534], ["Ga", 0.6674, 0.6677, 0.0532], ["Ga", 0.8306, 0.0004, 0.0539], ["Ga", 0.6676, 0.1653, 0.0535], ["Ga", 0.8347, 0.5018, 0.0537], ["Ga", 0.9998, 0.8302, 0.0543], ["Ga", 0.0002, 0.3327, 0.0532], ["N", 0.0, 0.5, 0.0666], ["N", 0.1667, 0.8333, 0.0666], ["N", 0.0, 0.0, 0.0666], ["N", 0.1667, 0.3333, 0.0666], ["N", 0.3333, 0.6667, 0.0666], ["N", 0.3333, 0.1667, 0.0666], ["N", 0.5, 0.5, 0.0666], ["N", 0.6667, 0.8333, 0.0666], ["N", 0.5, 0.0, 0.0666], ["N", 0.6667, 0.3333, 0.0666], ["N", 0.8333, 0.6667, 0.0666], ["N", 0.8333, 0.1667, 0.0666], ["Ga", 0.0, 0.5, 0.1069], ["Ga", 0.1667, 0.8333, 0.1069], ["Ga", 0.0, 0.0, 0.1069], ["Ga", 0.1667, 0.3333, 0.1069], ["Ga", 0.3333, 0.6667, 0.1069], ["Ga", 0.3333, 0.1667, 0.1069], ["Ga", 0.5, 0.5, 0.1069], ["Ga", 0.6667, 0.8333, 0.1069], ["Ga", 0.5, 0.0, 0.1069], ["Ga", 0.6667, 0.3333, 0.1069], ["Ga", 0.8333, 0.6667, 0.1069], ["Ga", 0.8333, 0.1667, 0.1069], ["N", 0.1667, 0.6667, 0.12], ["N", 0.3333, 1.0, 0.12], ["N", 0.1667, 0.1667, 0.12], ["N", 0.3333, 0.5, 0.12], ["N", 0.5, 0.8333, 0.12], ["N", 0.5, 0.3333, 0.12], ["N", 0.6667, 0.6667, 0.12], ["N", 0.8333, 1.0, 0.12], ["N", 0.6667, 0.1667, 0.12], ["N", 0.8333, 0.5, 0.12], ["N", 0.0, 0.8333, 0.12], ["N", 1.0, 0.3333, 0.12], ["Ga", 0.1667, 0.6667, 0.1603], ["Ga", 0.3333, 1.0, 0.1603], ["Ga", 0.1667, 0.1667, 0.1603], ["Ga", 0.3333, 0.5, 0.1603], ["Ga", 0.5, 0.8333, 0.1603], ["Ga", 0.5, 0.3333, 0.1603], ["Ga", 0.6667, 0.6667, 0.1603], ["Ga", 0.8333, 1.0, 0.1603], ["Ga", 0.6667, 0.1667, 0.1603], ["Ga", 0.8333, 0.5, 0.1603], ["Ga", 0.0, 0.8333, 0.1603], ["Ga", 1.0, 0.3333, 0.1603], ["N", 0.0, 0.5, 0.1735], ["N", 0.1667, 0.8333, 0.1735], ["N", 0.0, 0.0, 0.1735], ["N", 0.1667, 0.3333, 0.1735], ["N", 0.3333, 0.6667, 0.1735], ["N", 0.3333, 0.1667, 0.1735], ["N", 0.5, 0.5, 0.1735], ["N", 0.6667, 0.8333, 0.1735], ["N", 0.5, 0.0, 0.1735], ["N", 0.6667, 0.3333, 0.1735], ["N", 0.8333, 0.6667, 0.1735], ["N", 0.8333, 0.1667, 0.1735], ["Ga", 0.0, 0.5, 0.2137], ["Ga", 0.1667, 0.8333, 0.2137], ["Ga", 0.0, 0.0, 0.2137], ["Ga", 0.1667, 0.3333, 0.2137], ["Ga", 0.3333, 0.6667, 0.2137], ["Ga", 0.3333, 0.1667, 0.2137], ["Ga", 0.5, 0.5, 0.2137], ["Ga", 0.6667, 0.8333, 0.2137], ["Ga", 0.5, 0.0, 0.2137], ["Ga", 0.6667, 0.3333, 0.2137], ["Ga", 0.8333, 0.6667, 0.2137], ["Ga", 0.8333, 0.1667, 0.2137], ["N", 0.1667, 0.6667, 0.2269], ["N", 0.3333, 1.0, 0.2269], ["N", 0.1667, 0.1667, 0.2269], ["N", 0.3333, 0.5, 0.2269], ["N", 0.5, 0.8333, 0.2269], ["N", 0.5, 0.3333, 0.2269], ["N", 0.6667, 0.6667, 0.2269], ["N", 0.8333, 1.0, 0.2269], ["N", 0.6667, 0.1667, 0.2269], ["N", 0.8333, 0.5, 0.2269], ["N", 0.0, 0.8333, 0.2269], ["N", 1.0, 0.3333, 0.2269], ["H", 0.3333, 1.0, 0.2479], ["H", 0.1667, 0.1667, 0.2479], ["H", 0.3333, 0.5, 0.2479], ["H", 0.5, 0.8333, 0.2479], ["H", 0.6667, 0.6667, 0.2479], ["H", 0.6667, 0.1667, 0.2479], ["H", 0.8333, 0.5, 0.2479], ["H", 0.0, 0.8333, 0.2479], ["H", 1.0, 0.3333, 0.2479], ["O", 0.7813, 0.8127, 0.8102], ["O", 0.0207, 0.2485, 0.9071], ["Ba", 0.4873, 0.4118, 0.7716], ["Ba", 0.619, 0.1397, 0.6563], ["O", 0.1703, 0.7541, 0.723], ["Ba", 0.4483, 0.7694, 0.7832], ["O", 0.6213, 0.6487, 0.913], ["Ti", 0.6662, 0.271, 0.8055], ["O", 0.0833, 0.0794, 0.8164], ["O", 0.656, 0.7703, 0.7557], ["O", 0.4191, 0.1592, 0.7944], ["Ti", 0.3586, 0.9004, 0.7174], ["O", 0.9491, 0.8197, 0.743], ["O", 0.4792, 0.4875, 0.6099], ["O", 0.1372, 0.803, 0.6163], ["O", 0.2178, 0.9679, 0.8562], ["O", 0.392, 0.6612, 0.6138], ["O", 0.3713, 0.213, 0.6139], ["O", 0.3312, 0.9401, 0.9153], ["Ba", 0.9173, 0.9304, 0.8539], ["O", 0.1892, 0.5741, 0.796], ["O", 0.3208, 0.1325, 0.9602], ["O", 0.0454, 0.8998, 0.9032], ["O", 0.1662, 0.0819, 0.7582], ["O", 0.6863, 0.8409, 0.9613], ["Ba", 0.0917, 0.328, 0.7083], ["O", 0.0416, 0.5264, 0.8713], ["Ba", 0.7368, 0.0765, 0.7495], ["Ba", 0.5397, 0.6564, 0.7092], ["Ti", 0.194, 0.4358, 0.7774], ["O", 0.7588, 0.6464, 0.8532], ["O", 0.2188, 0.8548, 0.7871], ["O", 0.8381, 0.379, 0.8147], ["Ba", 0.2137, 0.0242, 0.6477], ["O", 0.6951, 0.7951, 0.6134], ["O", 0.6976, 0.317, 0.7644], ["O", 0.0276, 0.6348, 0.6744], ["Ba", 0.3443, 0.397, 0.9239], ["Ti", 0.006, 0.7025, 0.7052], ["O", 0.8225, 0.668, 0.9608], ["O", 0.4791, 0.8471, 0.7269], ["Ti", 0.3858, 0.2872, 0.6966], ["Ti", 0.8124, 0.8066, 0.7719], ["O", 0.6541, 0.0794, 0.8023], ["Ba", 0.8858, 0.6355, 0.6349], ["Ba", 0.025, 0.66, 0.9266], ["O", 0.4746, 0.9829, 0.6184], ["O", 0.2792, 0.4648, 0.8753], ["Ba", 0.0437, 0.0601, 0.9401], ["Ti", 0.1117, 0.4268, 0.8878], ["Ba", 0.3382, 0.2406, 0.8388], ["Ti", 0.3322, 0.9608, 0.952], ["Ti", 0.2936, 0.0253, 0.7728], ["Ti", 0.0372, 0.9841, 0.7212], ["Ti", 0.6892, 0.6142, 0.8183], ["Ti", 0.5453, 0.6644, 0.6327], ["Ba", 0.9803, 0.5935, 0.7724], ["O", 0.3224, 0.5158, 0.7508], ["Ti", 0.0754, 0.1394, 0.7835], ["O", 0.1426, 0.3245, 0.615], ["Ba", 0.7769, 0.4239, 0.8655], ["O", 0.7042, 0.9896, 0.8649], ["O", 0.6651, 0.3673, 0.6165], ["O", 0.1476, 0.3156, 0.961], ["O", 0.2125, 0.1351, 0.7034], ["O", 0.7691, 0.619, 0.7823], ["O", 0.2802, 0.1771, 0.8958], ["O", 0.5929, 0.1785, 0.8461], ["O", 0.4596, 0.2608, 0.6648], ["O", 0.7207, 0.2366, 0.7094], ["O", 0.2447, 0.3239, 0.7952], ["Ba", 0.288, 0.7451, 0.6482], ["O", 0.83, 0.1627, 0.615], ["O", 0.1496, 0.507, 0.9217], ["O", 0.9885, 0.479, 0.9646], ["O", 0.5162, 0.5897, 0.817], ["O", 0.614, 0.5528, 0.652], ["O", 0.8597, 0.1698, 0.9603], ["O", 0.901, 0.0077, 0.772], ["O", 0.3239, 0.7914, 0.9682], ["O", 0.5223, 0.055, 0.9627], ["O", 0.9884, 0.4789, 0.6158], ["Ti", 0.5161, 0.3733, 0.6319], ["O", 0.1376, 0.8669, 0.9634], ["Ba", 0.6772, 0.0711, 0.9195], ["Ti", 0.7041, 0.3621, 0.7279], ["O", 0.5509, 0.7673, 0.662], ["O", 0.5157, 0.5257, 0.9637], ["O", 0.0329, 0.2891, 0.7632], ["O", 0.3826, 0.9576, 0.6824], ["Ti", 0.9824, 0.3442, 0.9396], ["Ba", 0.5199, 0.6907, 0.8651], ["Ba", 0.8431, 0.9796, 0.6539], ["O", 0.0001, 0.9815, 0.618], ["O", 0.3959, 0.0414, 0.7418], ["O", 0.4491, 0.8508, 0.8369], ["O", 0.5406, 0.3719, 0.7206], ["O", 0.0041, 0.8622, 0.6902], ["Ba", 0.1861, 0.7375, 0.836], ["O", 0.8462, 0.342, 0.9188], ["Ti", 0.6045, 0.0229, 0.8386], ["O", 0.9267, 0.0486, 0.7122], ["Ti", 0.9886, 0.3188, 0.6284], ["Ti", 0.6665, 0.6752, 0.9475], ["Ti", 0.2256, 0.9979, 0.8918], ["O", 0.3426, 0.4164, 0.6906], ["O", 0.8632, 0.5367, 0.7225], ["O", 0.6144, 0.4041, 0.8183], ["O", 0.9596, 0.269, 0.6633]]}, "definitions": "The barrier for holes is the channel's valence edge less the insulator's, and that for electrons is the insulator's conduction edge less the channel's. By our own rule, the glass's valence edge passes over one filled level for every 20 anions, which in oxides usually puts it 0.2 to 0.7 eV under the highest, and with nitrogen can put it further. Its conduction edge passes over up to as many empty levels that are spread over fewer than ten atoms.", "run_times": ["r²SCAN and HSE06 on the channel's crystal (4 atoms): 11 s on 16 vCPUs (Intel Xeon).", "melt, quench and vibrations of the glass with PET-MAD, 6 runs (100 atoms): 1,839 to 3,179 s each on 4 vCPUs (AMD EPYC).", "r²SCAN relaxation of the glass in the DFT code, 6 runs (100 atoms): 161 to 1,033 s each on 16 vCPUs (AMD EPYC, Intel Xeon).", "levels of the glass in the DFT code, once with HSE06 and twice with dielectric-dependent PBE0, 6 runs (100 atoms): 462 to 707 s each on 16 vCPUs (AMD EPYC, Intel Xeon).", "melt and quench of the insulator on the channel with PET-MAD, 10 runs (277 atoms): 1,230 to 12,108 s each on 16 vCPUs (AMD EPYC, Intel Xeon).", "r²SCAN relaxation of the stack in the DFT code, 10 runs (367 atoms): 346 to 1,459 s each on 16 vCPUs (AMD EPYC, Intel Xeon)."]}